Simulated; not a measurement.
{"material": "amorphous SiO₂/largely crystalline HfO₂ with an oxide layer of 75% Ti and 25% Hg", "family": "dipole layers between amorphous silica and largely crystalline hafnia", "design": {"dopant": "Ti", "codopant": "Hg", "share": 25}, "added_cations_1e14_per_cm2": {"Hg": 1.81, "Ti": 5.44}, "method": "Learned potentials made this structure. NEP89 quenched the two films, and PET-MAD relaxed them, and then, with every mass set to 25 u, melted the middle of the stack at 5000 K, held it at 3200 K for 4.5 ps, cooled it to 1400 K in 9 ps and then to 100 K, and relaxed it. r²SCAN at 500 eV (PAW, Γ point, dipole correction) then relaxed it for up to 12 steps, towards 0.12 eV/Å. Atoms tagged 0 stayed where the potentials put them, and those tagged 2 moved as one body. The undoped stacks' and crystalline oxides' values were calculated beforehand in the DFT code, with the same PAW files. A threshold shift is the vacuum step of a blank, which is the same stack with a layer of HfO₂, less this stack's.", "check_against_measurements": "This method missed its check: for six elements, differences between mean shifts were 0.32 V off, where 0.25 was allowed and predicting no change gives 0.44. That supports a large change's direction, and not its size. The other quantities are unchecked. No measured shift was compared for Hg. Measured with Ti alone, in other stacks: about +0.25 V for 1 nm of its oxide (Maeng et al., Applied Physics Letters 96, 082905, 2010).", "limits": "There is no silicon channel, gate metal or fixed charge, and the layer was put at the interface by hand. The potentials have no explicit long-range electrostatics. PET-MAD's energies favour large dipoles more than r²SCAN's do, so it probably exaggerates differences between layers. The slab's free faces can set its gap. The melt's height is fixed by an assumed volume for each oxide, which the added thickness mostly repeats.", "note": "This is one small glass. Its step scatters from glass to glass by 0.6 to 1.2 V, depending on the layer, so only the mean of many is a prediction. A state's shares are as the DFT code divides it among the atoms, and another division would give other shares.", "zero_of_the_shifts": "The blank only adds HfO₂ to HfO₂, which should shift nothing, yet its vacuum step lies 0.26 ± 0.05 V from that of the stack with no layer, for an unknown cause. So the zero of these shifts is unsure by about that much, and those from the blank were mostly more negative than the measured ones.", "threshold_shift_of_all_cells_V": {"mean": -0.39, "standard_error": 0.068, "cells": 112, "mean_from_the_stack_with_no_layer": -0.12}, "r2SCAN": {"vacuum_step_hafnia_less_silica_eV": -0.964, "slab_gap_eV": 2.661, "highest_filled_state_shares": {"Si": 0.0, "O": 0.95, "Hf": 0.05, "Hg": 0.0, "Ti": 0.0}, "lowest_empty_state_shares": {"Si": 0.01, "O": 0.38, "Hf": 0.01, "Hg": 0.3, "Ti": 0.3}, "threshold_shift_V": -0.576, "largest_force_left_eV_per_angstrom": 0.1, "dopants": {"Hg": {"effective_coordination_number": 2.04, "oxygen_bond_angstrom": 2.028, "share_of_its_oxygens_on_Si": 0.75, "share_of_its_oxygens_on_Hf": 0.25}, "Ti": {"effective_coordination_number": 4.05, "oxygen_bond_angstrom": 1.856, "share_of_its_oxygens_on_Si": 0.3, "share_of_its_oxygens_on_Hf": 0.61}}, "Si_O_Si_bridges": 42, "oxygens_on_one_Si": 12, "O_O_bonds": 0}, "structure_from_the_learned_potentials": {"cell_angstrom": [10.5, 10.5, 30.0], "elements": "Si O Si O O O O Si Si Si O Si Si O O O O O Si O O O Si Si O O Si O O Si Si O Si O O O O O Si O O Si O O O O O Si Si O O O O Si Si O O O O O O Si Si O O O O Si O Si O O O Hf Hf O Hf Hf O Hf Hf O O O O O O O O O Hf Hf Hf O O O O O O O Hf Hf Hf Hf O O O O Hf O O O Hf O O Hf O O O O O Hf O O O O O Hf O O O O Hf O Hf Hf Hf Hf O O O O O Hf O Hg O O O O O O O O O Ti O Ti Ti O Ti Ti Ti O Hg O", "tags": "1111100100001101100111010101011000010011100001010010110000011100101110112221112112112111112221111212111212121111121222121121221211121111121112211111111111111111111111", "positions_angstrom": [[6.241, 7.106, 9.838], [7.659, 0.511, 14.851], [0.91, 3.575, 10.961], [1.753, 9.28, 12.573], [7.073, 0.377, 9.883], [4.228, 0.771, 6.392], [3.615, 0.023, 8.747], [10.211, 6.226, 10.503], [8.544, 1.323, 6.508], [1.654, 8.799, 7.012], [7.317, 7.693, 6.49], [6.32, 3.353, 6.544], [7.609, 5.152, 11.166], [7.443, 3.998, 10.024], [10.498, 6.438, 8.934], [6.252, 6.069, 11.105], [8.655, 6.428, 10.953], [3.289, 8.769, 6.843], [4.272, 9.977, 7.362], [6.216, 8.513, 10.662], [0.109, 2.303, 11.558], [8.436, 4.751, 17.703], [1.027, 1.058, 6.224], [6.004, 3.341, 9.537], [3.034, 5.487, 8.409], [5.622, 2.265, 10.693], [7.544, 6.204, 7.132], [0.736, 7.12, 11.382], [8.376, 9.32, 8.372], [6.613, 1.113, 11.223], [6.581, 4.428, 13.904], [3.107, 3.1, 7.518], [0.102, 6.146, 7.354], [7.594, 2.522, 5.96], [7.888, 10.376, 6.092], [7.968, 1.675, 11.924], [9.104, 5.886, 6.825], [1.35, 9.315, 8.554], [2.581, 10.431, 11.786], [9.606, 0.187, 10.476], [10.23, 4.65, 10.803], [2.081, 4.222, 8.054], [1.308, 1.248, 7.829], [0.946, 4.78, 7.046], [2.177, 1.953, 5.445], [1.927, 4.078, 12.118], [8.712, 1.345, 8.153], [5.179, 9.137, 11.759], [7.343, 9.203, 7.092], [6.665, 4.953, 6.552], [5.287, 3.57, 13.421], [1.139, 9.95, 5.965], [5.767, 0.098, 12.161], [3.98, 5.806, 9.632], [8.544, 0.18, 9.276], [5.803, 9.532, 7.484], [6.145, 2.661, 8.023], [0.892, 7.412, 6.704], [7.179, 6.339, 8.711], [7.651, 4.569, 12.659], [1.563, 3.546, 9.473], [9.522, 1.161, 11.802], [2.012, 0.276, 8.94], [4.918, 3.121, 5.707], [3.288, 6.374, 10.982], [10.025, 1.533, 5.863], [1.842, 0.609, 10.499], [8.613, 10.084, 13.982], [4.835, 4.428, 9.69], [3.613, 2.255, 6.218], [4.829, 7.07, 9.081], [8.051, 9.113, 12.796], [2.16, 9.601, 22.706], [9.166, 7.929, 23.836], [0.427, 5.493, 22.228], [8.84, 7.33, 18.249], [9.163, 2.585, 21.581], [8.433, 3.134, 16.662], [9.176, 4.503, 22.733], [2.061, 6.893, 16.316], [5.602, 7.914, 20.166], [7.417, 6.684, 23.964], [9.223, 1.741, 19.559], [7.515, 1.094, 21.431], [5.665, 1.537, 23.41], [2.235, 1.14, 16.303], [5.79, 7.087, 18.336], [2.197, 9.806, 18.488], [0.653, 8.987, 20.372], [4.083, 6.381, 16.245], [3.908, 0.202, 23.243], [7.409, 0.201, 23.254], [5.664, 7.938, 23.829], [5.914, 4.582, 18.557], [3.924, 3.582, 21.172], [0.046, 0.101, 17.348], [2.412, 6.825, 18.254], [3.919, 9.124, 24.546], [7.421, 3.753, 15.098], [9.167, 1.533, 23.426], [0.399, 0.404, 19.455], [9.213, 9.038, 17.235], [3.847, 0.468, 19.407], [3.927, 5.496, 22.226], [5.639, 1.548, 19.755], [2.166, 1.537, 23.408], [7.498, 6.372, 20.303], [2.156, 7.03, 22.029], [1.813, 3.126, 16.46], [3.854, 1.05, 21.449], [7.438, 9.823, 17.454], [4.744, 8.202, 13.037], [2.171, 2.592, 21.59], [5.677, 4.51, 22.723], [7.211, 1.779, 17.445], [0.406, 0.199, 23.253], [5.657, 7.03, 22.024], [3.917, 6.682, 23.967], [6.087, 5.96, 14.312], [0.412, 9.119, 24.554], [3.017, 3.999, 17.758], [6.104, 0.35, 16.262], [7.406, 9.122, 24.555], [0.632, 8.24, 16.602], [2.176, 4.507, 22.725], [0.417, 6.678, 23.973], [7.423, 3.623, 21.148], [7.432, 5.494, 22.226], [3.884, 8.985, 20.191], [4.82, 1.431, 15.083], [0.428, 3.603, 21.176], [5.666, 9.602, 22.694], [7.455, 0.616, 19.267], [9.178, 9.691, 19.279], [4.189, 5.519, 18.226], [9.386, 7.794, 20.143], [5.684, 2.567, 21.575], [2.163, 7.933, 23.835], [3.913, 6.224, 20.228], [2.132, 1.64, 19.606], [0.38, 1.056, 21.437], [9.17, 7.026, 22.028], [9.16, 9.597, 22.709], [2.172, 7.711, 20.057], [5.729, 8.878, 15.53], [9.903, 7.17, 14.271], [9.223, 8.966, 15.078], [10.432, 5.398, 13.531], [6.85, 9.329, 20.112], [1.363, 5.132, 15.725], [2.45, 6.636, 13.718], [3.196, 1.103, 12.676], [3.681, 9.342, 11.124], [4.751, 0.139, 17.705], [0.415, 6.432, 20.288], [7.234, 5.809, 18.534], [2.98, 8.681, 15.623], [4.012, 2.304, 13.836], [1.783, 9.984, 16.737], [10.375, 2.872, 16.564], [2.38, 7.569, 12.064], [1.652, 4.923, 13.76], [4.528, 7.8, 14.984], [9.806, 0.421, 13.218], [7.154, 7.436, 13.431], [2.59, 3.315, 14.563]]}, "structure_after_r2SCAN": {"cell_angstrom": [10.5, 10.5, 30.0], "elements": "Si O Si O O O O Si Si Si O Si Si O O O O O Si O O O Si Si O O Si O O Si Si O Si O O O O O Si O O Si O O O O O Si Si O O O O Si Si O O O O O O Si Si O O O O Si O Si O O O Hf Hf O Hf Hf O Hf Hf O O O O O O O O O Hf Hf Hf O O O O O O O Hf Hf Hf Hf O O O O Hf O O O Hf O O Hf O O O O O Hf O O O O O Hf O O O O Hf O Hf Hf Hf Hf O O O O O Hf O Hg O O O O O O O O O Ti O Ti Ti O Ti Ti Ti O Hg O", "tags": "1111100100001101100111010101011000010011100001010010110000011100101110112221112112112111112221111212111212121111121222121121221211121111121112211111111111111111111111", "positions_angstrom": [[6.272, 7.067, 9.871], [8.091, 0.466, 14.894], [0.971, 3.556, 10.961], [1.921, 9.188, 12.605], [7.089, 0.368, 9.903], [4.228, 0.771, 6.392], [3.615, 0.023, 8.747], [10.24, 6.221, 10.507], [8.544, 1.323, 6.508], [1.654, 8.799, 7.012], [7.317, 7.693, 6.49], [6.32, 3.353, 6.544], [7.655, 5.103, 11.118], [7.483, 3.974, 9.956], [10.498, 6.438, 8.934], [6.284, 5.996, 11.11], [8.674, 6.397, 10.912], [3.289, 8.769, 6.843], [4.272, 9.977, 7.362], [6.345, 8.464, 10.692], [0.157, 2.284, 11.497], [8.792, 4.474, 17.501], [1.027, 1.058, 6.224], [6.027, 3.313, 9.543], [3.034, 5.487, 8.409], [5.706, 2.258, 10.742], [7.544, 6.204, 7.132], [0.715, 7.112, 11.442], [8.376, 9.32, 8.372], [6.696, 1.095, 11.268], [6.778, 4.321, 13.857], [3.107, 3.1, 7.518], [0.102, 6.146, 7.354], [7.594, 2.522, 5.96], [7.888, 10.376, 6.092], [8.072, 1.608, 11.956], [9.104, 5.886, 6.825], [1.35, 9.315, 8.554], [2.715, 10.346, 11.779], [9.653, 0.164, 10.428], [10.317, 4.662, 10.848], [2.081, 4.222, 8.054], [1.308, 1.248, 7.829], [0.946, 4.78, 7.046], [2.177, 1.953, 5.445], [2.04, 3.957, 12.101], [8.712, 1.345, 8.153], [5.315, 9.088, 11.801], [7.343, 9.203, 7.092], [6.665, 4.953, 6.552], [5.459, 3.478, 13.42], [1.139, 9.95, 5.965], [5.897, 0.055, 12.218], [3.992, 5.767, 9.636], [8.544, 0.18, 9.276], [5.803, 9.532, 7.484], [6.145, 2.661, 8.023], [0.892, 7.412, 6.704], [7.179, 6.339, 8.711], [7.793, 4.466, 12.575], [1.579, 3.533, 9.458], [9.626, 1.109, 11.772], [2.012, 0.276, 8.94], [4.918, 3.121, 5.707], [3.275, 6.282, 10.991], [10.025, 1.533, 5.863], [1.902, 0.522, 10.531], [8.942, 9.975, 13.977], [4.843, 4.387, 9.682], [3.613, 2.255, 6.218], [4.839, 7.057, 9.152], [8.281, 9.067, 12.797], [2.646, 9.214, 22.692], [9.652, 7.543, 23.822], [0.913, 5.106, 22.214], [9.307, 7.018, 18.217], [9.648, 2.203, 21.579], [8.742, 2.85, 16.455], [9.662, 4.117, 22.719], [2.45, 6.658, 16.293], [6.066, 7.552, 20.147], [7.903, 6.298, 23.95], [9.702, 1.397, 19.565], [7.987, 0.723, 21.424], [6.151, 1.151, 23.396], [2.59, 0.92, 16.213], [6.245, 6.764, 18.292], [2.639, 9.575, 18.405], [1.147, 8.608, 20.296], [4.465, 6.142, 16.191], [4.394, -0.185, 23.229], [7.895, -0.185, 23.24], [6.15, 7.551, 23.815], [6.321, 4.263, 18.516], [4.409, 3.212, 21.172], [0.448, -0.167, 17.361], [2.84, 6.54, 18.219], [4.405, 8.737, 24.532], [7.627, 3.602, 15.007], [9.653, 1.147, 23.412], [0.865, 0.05, 19.45], [9.624, 8.767, 17.24], [4.305, 0.119, 19.402], [4.413, 5.11, 22.212], [6.104, 1.218, 19.75], [2.652, 1.151, 23.394], [7.968, 6.025, 20.268], [2.642, 6.644, 22.015], [2.127, 2.889, 16.418], [4.341, 0.674, 21.444], [7.876, 9.613, 17.415], [4.966, 8.128, 13.071], [2.66, 2.216, 21.594], [6.163, 4.124, 22.709], [7.6, 1.565, 17.436], [0.892, -0.187, 23.239], [6.143, 6.643, 22.01], [4.403, 6.296, 23.953], [6.349, 5.882, 14.257], [0.898, 8.733, 24.54], [3.408, 3.734, 17.687], [6.488, 0.169, 16.248], [7.892, 8.736, 24.541], [1.006, 8.004, 16.497], [2.662, 4.121, 22.711], [0.903, 6.292, 23.959], [7.909, 3.254, 21.13], [7.918, 5.107, 22.212], [4.328, 8.616, 20.124], [5.181, 1.244, 15.043], [0.914, 3.225, 21.175], [6.152, 9.216, 22.68], [7.912, 0.325, 19.24], [9.616, 9.339, 19.296], [4.606, 5.217, 18.157], [9.877, 7.406, 20.109], [6.17, 2.191, 21.579], [2.649, 7.546, 23.821], [4.374, 5.858, 20.188], [2.604, 1.302, 19.628], [0.855, 0.669, 21.43], [9.656, 6.64, 22.014], [9.646, 9.21, 22.695], [2.651, 7.311, 20.063], [6.153, 8.704, 15.508], [10.151, 6.972, 14.329], [9.56, 8.828, 15.038], [10.571, 5.132, 13.665], [7.209, 9.035, 20.026], [1.689, 4.916, 15.751], [2.518, 6.478, 13.711], [3.355, 0.994, 12.678], [3.84, 9.297, 11.128], [5.15, -0.08, 17.658], [0.896, 6.041, 20.269], [7.658, 5.467, 18.483], [3.39, 8.451, 15.615], [4.287, 2.113, 13.84], [2.171, 9.765, 16.683], [10.688, 2.602, 16.391], [2.395, 7.448, 12.106], [1.81, 4.717, 13.787], [4.941, 7.61, 14.988], [10.052, 0.343, 13.132], [7.432, 7.358, 13.368], [2.845, 3.11, 14.528]]}, "run_times": ["melt and quench of 2 cells with the learned potential PET-MAD, 64 runs (166 atoms): 3,304 to 5,383 s each on 4 vCPUs (AMD EPYC, Intel Xeon).", "r²SCAN relaxation, 123 runs (166 atoms): 114 to 1,283 s each on 16 vCPUs (AMD EPYC, Intel Xeon).", "HSE06 single point, 4 runs (166 atoms): 434 to 530 s each on 16 vCPUs (AMD EPYC)."]}